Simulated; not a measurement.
{"formula": "Sr2BiVO6", "space_group": "Cmc2_1", "property": "band gap under pressure", "method": {"name": "r²SCAN, from cells of slightly less and more volume with the shape and atoms relaxed, at 0 K", "program": "dft", "known_error": "In our tests of r²SCAN on nine mostly stiff crystals without moments, the gap's dE/d ln V was on average 1.0 eV from the measured one and its dE/dP 7 meV per GPa, though a soft crystal's error per GPa can be many times that."}, "notes": ["The slopes leave out spin–orbit coupling, which can change them.", "The remaining notes are on the crystal's structure and ground state.", "With spin–orbit coupling a gap in r²SCAN is usually too narrow, so it needn't be nearer the real one than the gap without."], "caution": "Some of these results are doubtful; see the notes after them.", "values": {"gap_slope_with_pressure_meV_per_GPa": null, "gap_slope_with_log_volume_eV": null, "least_direct_gap_slope_with_log_volume_eV": null, "hydrostatic_bulk_modulus_GPa": 53.6}, "structure": {"cell": {"a": 9.411, "b": 12.299, "c": 5.716}, "sites": [["Sr", "8b", 0.1968, 0.1094, 0], ["Bi", "4a", 0, 0.4164, 0.0179], ["V", "4a", 0, 0.1846, 0.4513], ["O", "4a", 0, 0.0552, 0.336], ["O", "4a", 0, 0.1874, 0.7507], ["O", "8b", 0.1431, 0.4951, 0.7572], ["O", "8b", 0.1475, 0.2456, 0.3352]], "relaxed_in": "r²SCAN", "starting_structure": "a calculated one from the Open Quantum Materials Database"}, "ground_state": {"method": "r²SCAN", "program": "dft", "energy_above_hull_meV_per_atom": 0, "band_gap_eV": 3.35, "band_gap_with_spin_orbit_eV": 3.18, "magnetic_order": "none"}, "notes_on_the_results": {"notes": ["With 2% less and more volume (steps of 0.02 in ln V), and the shape and atoms relaxed, the pressure changes by +1.17 and −0.97 GPa, which is a bulk modulus of 53.6 GPa. Each 1% of volume changes a by 0.28%, b by 0.63% and c by 0.09%.", "The r²SCAN gap changes by −77 meV when squeezed and by +57 meV when stretched. Those make no single slope. The squeezed side alone gives a dE/d ln V of 3.83 eV and the stretched side 2.85, and neither counts as a result.", "The least direct gap changes by −63 meV when squeezed and by +53 meV when stretched. Those make no single slope. The squeezed side alone gives a dE/d ln V of 3.17 eV and the stretched side 2.63, and neither counts as a result.", "The remaining notes are on the crystal's structure and ground state.", "Without spin–orbit coupling, a wide gap in r²SCAN of an oxide of Bi is typically within about 10% of the measured edge of absorption."]}, "run_times": {"this_property": ["r²SCAN relaxation in a fixed cell, 8 runs (20 atoms, 120 k-points): from 21 s (4 steps) to 43 s (6 steps) on 16 vCPUs (AMD EPYC), summing to 3.9 min.", "r²SCAN single point with band energies, 3 runs (20 atoms, 32 k-points): from 13 s (bands at 38 k-points) to 14 s (bands at 39 k-points) on 16 vCPUs (AMD EPYC), summing to 41 s.", "Together these used 73 vCPU-minutes."]}}